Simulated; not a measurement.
{"subject": "A step of wet etching: the Si–O bond of Si(C₃H₇)(OH)₂–OSiH₃, attacked in water by HF₂⁻, with 3 further water molecules", "context": "The cluster is a free molecule that stands for one site of a low-k film or a silane's monolayer, with no lattice to hold it. The etchant is met in buffered and dilute HF. Clusters and etchants are crossed systematically, so this needn't be a workable etch, and one step's rate isn't a film's etch rate.", "cluster_smiles": "CCC[Si:1](O)(O)[O:2][SiH3]", "etchant_smiles": "[F-:3].F", "numbered_atoms": "1 is the centre, 2 leaves it, and 3 or an atom like it attacks. Protons on N, O, S and halogens are free to move, so the names are of the starting forms.", "total_charge": -1, "method": {"search": "A learned potential (OrbMol-v2), with a correction for the solvent that we fitted to DFT, searched at random for the complexes, intermediates and saddles, with protons passing directly or by way of the other molecules. It kept only paths on which the named etchant breaks the named bond, though a water may bind the centre too, and which leave the cluster's other bonds whole. So an attack by another of the molecules, on another bond or on a capping group may be faster. Most of that search ran on a quicker network that we taught to copy the potential, which then refined the lowest. All structures are closed shells, so no path by way of radicals, or of the solid's own electrons and holes, was searched.", "structures_and_vibrations": "B3LYP-D4 in PySCF, in a C-PCM continuum of water with SMD's radii (but at least 2 Å for metals), then converged the lowest candidates, followed each saddle downhill to both its ends by relaxations in short steps, and gave the vibrations, by differences of its forces. Its basis is def2-SVP on H to F, and def2-TZVP on heavier atoms without the main groups' f functions, with diffuse functions on N, chalcogens and halogens. Every structure, vibration and energy here is from DFT or beyond. ", "energies": "Final energies are single points by PySCF, in the def2-TZVPD basis with density fitting, in SMD's continuum of water at 25 °C, with SMD18's radii for Br and I and at least 2 Å for each metal. Elements past Kr have def2's scalar-relativistic core potentials, and there is no other relativity, no spin–orbit coupling and no counterpoise correction. The second continuum is C-PCM, with 1.2 times the van der Waals radii (1.32 Å for H, and at least 2.4 Å for metals) and no surface tensions. The values in a vacuum are on the same structures. There most ions with two or more negative charges don't bind their last electrons, which only the basis holds in. CCSD(T) is a composite estimate of its basis limit in a vacuum, with ωB97M-V's solvation energy added: Hartree–Fock in quadruple zeta, MP2's correlation extrapolated from triple and quadruple zeta (both by PySCF), and Psi4's DLPNO-CCSD(T) less its local MP2 in triple zeta, with its normal cut-offs, but for a tight one on pairs and looser ones on triples. The bases are jun-cc-pV(n+d)Z for H, B to F and Al to Cl, cc-pwCVnZ for the d block, and aug-cc-pwCVnZ less its highest diffuse shell for the heavier p block, with core potentials from Cu on. The d block's outer cores and the heavier p block's d shells are correlated, and other cores are frozen. On 14 small reactions of ours, the local approximation was 0.014 eV (0.6% of their mean size) from canonical CCSD(T) on average, and at most 0.04 eV (3%), and bound every complex a little too weakly.", "charges_and_bond_orders": "Charges, Wiberg's bond orders (both in intrinsic atomic orbitals) and frontier levels are ωB97M-V's in SMD. Atoms are numbered by their lines in that point's own structure, and angles are in degrees.", "free_energies": "A free energy adds to each method's energy the zero-point and thermal terms of a rigid rotor and harmonic oscillator, with Grimme's free-rotor entropy for soft modes, at 1 mol/L. Each state is the lowest arrangement that was found for it, with no symmetry number or entropy of conformers, so values are for one bond. Changes of conformer and of hydrogen bonds, the moves of protons away from an intermediate's centre or within the reactants' and products' complexes, and a metal's uptake of water are all taken to be fast.", "barriers_and_rates": "The barrier is the largest rise in free energy along the path, from the separate reactants, their complex, or any intermediate that is reached before that rise's top. B3LYP-D4, with estimated thermal terms, judges which minima off the path are so reached. But where such a minimum seemed deep enough to raise the barrier, and its way in lay within about 30 kJ/mol of that top, ωB97M-V at 25 °C settles it for all methods. Every method's barrier is along the path that is lowest by ωB97M-V, which needn't be its own lowest. Rates are Eyring's, with no tunnelling or recrossing. The continuum is that of pure water at 25 °C at every temperature, which is a rough stand-in for a hot or concentrated bath, and its own entropy is counted in the energy. Bringing molecules together costs a gas's entropy here, so a barrier from the separate reactants probably grows too fast with temperature, by roughly 15 kJ/mol in 100 K, and these rates give no reliable activation energy."}, "known_errors": "These calculations missed their check against measurements, in every method. On 31 measured rates of molecules in water, ωB97M-V's barriers are 13 kJ/mol (17%) off on average, which is over a hundredfold in rate. It orders 49 of 53 clearly different pairs of molecules' rates rightly, but its differences are about as far off as the measured ones are large. Against 19 etch rates of Si, Ge and their compounds, each taken as one site's barrier, it's 27 kJ/mol (30%) off, and orders only 16 of 21 clear pairs rightly, so it doesn't predict selectivities. Its 22 activation energies are 30 kJ/mol (51%) too low on average. No molecule tested an oxidation, fluoride's attack on Si, or any bond of Si or Ge but Si–O, and nothing tested HfO₂, ZrO₂, a low-k film or any III–V compound but AlN. For Si–O bonds, ωB97M-V's barriers are 13 kJ/mol (19%) too high on average for four methylsiloxanes with H₃O⁺ and OH⁻, but 30 (30%) too low against six etch rates of silica. In our own tests, three new searches in place of the one, with an earlier and less thorough way of following them up, moved 102 barriers by 4 kJ/mol (6%) on average, 13 of them by over 10, and by at most 26. Converging and vibrating the structures again in a triple-zeta basis on every atom moved 21 smaller cases' barriers by 1.2 kJ/mol (1.4%) on average, and by at most 4. The forces leave out the grid's response. Adding it, on a finer grid, moved 34 structures' free energies by 0.3 kJ/mol on average (0.4% of a typical barrier), and by at most 3.", "separate_reactants": {"about": "The zero of every level is the cluster alone at 1 mol/L, and the etchant together with its waters at 1 mol/L, each in the continuum. The etchant's waters are arranged as in a further search, for forms with fewer hydrogen bonds, whose softer vibrations lower the free energy. ", "cluster": {"centre": "Si4", "centre's_charge": 1.85, "centre's_neighbours": [{"atoms": "Si4–O7", "group": "O(Si), which leaves", "length_ang": 1.634, "bond_order": 0.72, "charge": -1.02, "hydrogen_bonds_accepted": 0}, {"atoms": "Si4–C3", "group": "CH₂(C)", "length_ang": 1.847, "bond_order": 0.78, "charge": -0.75, "angle_from_the_leaving_atom": 112}, {"atoms": "Si4–O5", "group": "OH", "length_ang": 1.654, "bond_order": 0.74, "charge": -0.92, "hydrogen_bonds_accepted": 0, "angle_from_the_leaving_atom": 104}, {"atoms": "Si4–O6", "group": "OH", "length_ang": 1.647, "bond_order": 0.76, "charge": -0.91, "hydrogen_bonds_accepted": 0, "angle_from_the_leaving_atom": 109}], "highest_filled_eV": -10.518, "lowest_empty_eV": 0.774}, "etchant_with_its_waters": {"molecules": "HF₂⁻ + 3 H₂O", "highest_filled_eV": -11.33, "imaginary_modes_counted_as_real_per_cm": ["52i"]}}, "mechanism": "associative: the centre takes a new group, and the bond breaks afterwards", "lowest_path_found": [{"point": "the reactants' complex", "molecules": "Si₂C₃H₁₂O₃ + HF₂⁻ + 3 H₂O", "free_energy_at_25_C_kJ_per_mol": {"ωB97M-V": 23.4, "PBE0-D3(BJ)": 19.0, "r²SCAN-D4": 14.2, "LC-ωPBE-D3(BJ)": 28.3, "ωB97M-V in C-PCM": 20.0}, "energy_without_thermal_terms_by_ωB97M-V_kJ_per_mol": -55.1, "centre": "Si4", "centre's_charge": 1.82, "centre's_neighbours": [{"atoms": "Si4–O7", "group": "O(Si), which leaves", "length_ang": 1.666, "bond_order": 0.67, "charge": -1.01, "hydrogen_bonds_accepted": 1}, {"atoms": "Si4–C3", "group": "CH₂(C)", "length_ang": 1.848, "bond_order": 0.79, "charge": -0.74, "angle_from_the_leaving_atom": 110}, {"atoms": "Si4–O5", "group": "OH", "length_ang": 1.637, "bond_order": 0.79, "charge": -0.93, "hydrogen_bonds_accepted": 0, "angle_from_the_leaving_atom": 107}, {"atoms": "Si4–O6", "group": "OH", "length_ang": 1.638, "bond_order": 0.79, "charge": -0.94, "hydrogen_bonds_accepted": 0, "angle_from_the_leaving_atom": 108}]}, {"point": "saddle 1", "what": "Between the two ends of its descents, Si4–F9 forms.", "unstable_mode_per_cm": "139i", "that_mode_mostly_changes": ["Si4–F9"], "free_energy_at_25_C_kJ_per_mol": {"ωB97M-V": 71.9, "PBE0-D3(BJ)": 74.3, "r²SCAN-D4": 61.4, "LC-ωPBE-D3(BJ)": 81.2, "ωB97M-V in C-PCM": 68.1}, "energy_without_thermal_terms_by_ωB97M-V_kJ_per_mol": -17.8, "centre": "Si4", "centre's_charge": 1.78, "centre's_neighbours": [{"atoms": "Si4–O7", "group": "O(Si), which leaves", "length_ang": 1.686, "bond_order": 0.63, "charge": -1.03, "hydrogen_bonds_accepted": 0}, {"atoms": "Si4–C3", "group": "CH₂(C)", "length_ang": 1.87, "bond_order": 0.78, "charge": -0.72, "angle_from_the_leaving_atom": 105}, {"atoms": "Si4–O5", "group": "OH", "length_ang": 1.675, "bond_order": 0.71, "charge": -0.88, "hydrogen_bonds_accepted": 1, "angle_from_the_leaving_atom": 95}, {"atoms": "Si4–O6", "group": "OH", "length_ang": 1.68, "bond_order": 0.7, "charge": -0.87, "hydrogen_bonds_accepted": 1, "angle_from_the_leaving_atom": 95}, {"atoms": "Si4–F9", "group": "F", "length_ang": 2.196, "bond_order": 0.22, "charge": -0.7, "hydrogen_bonds_accepted": 1, "angle_from_the_leaving_atom": 170}]}, {"point": "intermediate 1", "what": "an adduct", "molecules": "Si₂C₃H₁₂O₃F⁻ + HF + 3 H₂O", "free_energy_at_25_C_kJ_per_mol": {"ωB97M-V": 56.6, "PBE0-D3(BJ)": 60.2, "r²SCAN-D4": 48.9, "LC-ωPBE-D3(BJ)": 65.2, "ωB97M-V in C-PCM": 51.7}, "energy_without_thermal_terms_by_ωB97M-V_kJ_per_mol": -25.4, "centre": "Si4", "centre's_charge": 1.81, "centre's_neighbours": [{"atoms": "Si4–O7", "group": "O(Si), which leaves", "length_ang": 1.675, "bond_order": 0.69, "charge": -1.01, "hydrogen_bonds_accepted": 0}, {"atoms": "Si4–C3", "group": "CH₂(C)", "length_ang": 1.875, "bond_order": 0.75, "charge": -0.73, "angle_from_the_leaving_atom": 118}, {"atoms": "Si4–O5", "group": "OH", "length_ang": 1.867, "bond_order": 0.43, "charge": -0.78, "hydrogen_bonds_accepted": 2, "angle_from_the_leaving_atom": 88}, {"atoms": "Si4–O6", "group": "OH", "length_ang": 1.69, "bond_order": 0.69, "charge": -0.87, "hydrogen_bonds_accepted": 1, "angle_from_the_leaving_atom": 121}, {"atoms": "Si4–F10", "group": "F", "length_ang": 1.758, "bond_order": 0.46, "charge": -0.65, "hydrogen_bonds_accepted": 0, "angle_from_the_leaving_atom": 91}]}, {"point": "saddle 2", "what": "Between the two ends of its descents, Si4–O7 breaks and H21 moves from F10 to O7.", "unstable_mode_per_cm": "119i", "that_mode_mostly_changes": ["Si4–O7"], "free_energy_at_25_C_kJ_per_mol": {"ωB97M-V": 65.2, "PBE0-D3(BJ)": 70.3, "r²SCAN-D4": 58.8, "LC-ωPBE-D3(BJ)": 75.9, "ωB97M-V in C-PCM": 58.5}, "energy_without_thermal_terms_by_ωB97M-V_kJ_per_mol": -19.3, "centre": "Si4", "centre's_charge": 1.84, "centre's_neighbours": [{"atoms": "Si4–O7", "group": "OH(Si), which leaves", "length_ang": 2.269, "bond_order": 0.2, "charge": -0.91, "hydrogen_bonds_accepted": 0}, {"atoms": "Si4–C3", "group": "CH₂(C)", "length_ang": 1.861, "bond_order": 0.78, "charge": -0.73, "angle_from_the_leaving_atom": 84}, {"atoms": "Si4–O5", "group": "OH", "length_ang": 1.651, "bond_order": 0.74, "charge": -0.9, "hydrogen_bonds_accepted": 1, "angle_from_the_leaving_atom": 85}, {"atoms": "Si4–O6", "group": "OH", "length_ang": 1.662, "bond_order": 0.73, "charge": -0.89, "hydrogen_bonds_accepted": 0, "angle_from_the_leaving_atom": 78}, {"atoms": "Si4–F9", "group": "F", "length_ang": 1.676, "bond_order": 0.55, "charge": -0.63, "hydrogen_bonds_accepted": 0, "angle_from_the_leaving_atom": 175}], "other_changing_bonds": [{"atoms": "O7–H21", "length_ang": 1.057, "bond_order": 0.59}, {"atoms": "F10–H21", "length_ang": 1.362, "bond_order": 0.24}]}, {"point": "the products' complex", "molecules": "SiC₃H₉O₂F + SiH₄O + F⁻ + 3 H₂O", "free_energy_at_25_C_kJ_per_mol": {"ωB97M-V": 28.0, "PBE0-D3(BJ)": 24.2, "r²SCAN-D4": 15.8, "LC-ωPBE-D3(BJ)": 36.0, "ωB97M-V in C-PCM": 24.5}, "energy_without_thermal_terms_by_ωB97M-V_kJ_per_mol": -56.4, "centre": "Si4", "centre's_charge": 1.87, "centre's_neighbours": [{"atoms": "Si4–O7", "group": "OH(Si), which leaves", "length_ang": 3.711, "bond_order": 0, "charge": -0.91, "hydrogen_bonds_accepted": 1}, {"atoms": "Si4–C3", "group": "CH₂(C)", "length_ang": 1.848, "bond_order": 0.79, "charge": -0.75}, {"atoms": "Si4–O5", "group": "OH", "length_ang": 1.625, "bond_order": 0.81, "charge": -0.93, "hydrogen_bonds_accepted": 0}, {"atoms": "Si4–O6", "group": "OH", "length_ang": 1.639, "bond_order": 0.76, "charge": -0.92, "hydrogen_bonds_accepted": 1}, {"atoms": "Si4–F9", "group": "F", "length_ang": 1.629, "bond_order": 0.61, "charge": -0.59, "hydrogen_bonds_accepted": 0}]}], "barrier": {"at_25_C_kJ_per_mol": {"ωB97M-V": 71.9, "PBE0-D3(BJ)": 74.3, "r²SCAN-D4": 61.4, "LC-ωPBE-D3(BJ)": 81.2, "ωB97M-V in C-PCM": 68.1}, "range_over_the_methods_kJ_per_mol": 19.8, "that_range_as_percent_of_ωB97M-V's_barrier": 28, "by_ωB97M-V_it_runs": "from the separate reactants to saddle 1", "its_parts_by_ωB97M-V_kJ_per_mol": {"energy_in_a_vacuum": -101.4, "the_continuum": 83.5, "zero_point_energy": 19.7, "thermal_enthalpy": -10.5, "minus_T_times_entropy": 80.6}, "the_same_rise_by_the_structures'_B3LYP-D4_kJ_per_mol": 79.9}, "rates": [{"celsius": 25, "barrier_by_ωB97M-V_kJ_per_mol": 71.9, "log10_of_the_rate_per_second_with_1_mol_per_L_of_etchant": {"ωB97M-V": 0.2, "PBE0-D3(BJ)": -0.2, "r²SCAN-D4": 2.0, "LC-ωPBE-D3(BJ)": -1.4, "ωB97M-V in C-PCM": 0.9}, "log10_of_the_dilute_rate_constant_from_the_separate_reactants_by_ωB97M-V_L_per_mol_s": 0.2}, {"celsius": 80, "barrier_by_ωB97M-V_kJ_per_mol": 85.8, "log10_of_the_rate_per_second_with_1_mol_per_L_of_etchant": {"ωB97M-V": 0.2, "PBE0-D3(BJ)": -0.2, "r²SCAN-D4": 1.7, "LC-ωPBE-D3(BJ)": -1.2, "ωB97M-V in C-PCM": 0.8}}], "net_reaction": {"about": "That bond's reaction with the neutral reagent, between separate molecules in the continuum with no explicit water, each at 1 mol/L but for water, which is pure. Against eight measured equilibria, ωB97M-V's net reactions are 28 kJ/mol (109%) too favourable for the four in which HF replaces a borate's OH, and 6 (47%) off on average for the rest. Against the NBS tables (Wagman et al., J. Phys. Chem. Ref. Data 11, Suppl. 2, 1982), ωB97M-V in SMD hydrates a lone HF 14 kJ/mol (43%) too weakly, and a water 4 kJ/mol (16%) too strongly, which by itself makes the side with HF too high.", "smiles": "CCC[Si](O)(O)O[SiH3] + F >> CCC[Si](O)(O)F + O[SiH3]", "free_energy_at_25_C_kJ_per_mol": {"ωB97M-V": -32.7, "PBE0-D3(BJ)": -30.7, "r²SCAN-D4": -35.3, "LC-ωPBE-D3(BJ)": -29.3, "CCSD(T)": -30.7, "ωB97M-V in C-PCM": -29.7}, "energy_without_thermal_terms_by_ωB97M-V_kJ_per_mol": -26.5}, "other_saddles_or_held_points": {"about": "These are the structures' own B3LYP-D4 energies, with no thermal terms, above the reactants' complex. None is on the paths above.", "list": [{"between": ["the products' complex", "an adduct"], "is_a_saddle": true, "energy_kJ_per_mol": 49.7, "changing_bonds_ang": ["Si–O 2.21"]}, {"between": ["the reactants' complex", "an adduct"], "is_a_saddle": true, "energy_kJ_per_mol": 69.1, "changing_bonds_ang": ["Si–F 2.30", "O–H 1.36", "F–H 1.03"]}, {"between": ["intermediate 1", "an adduct"], "is_a_saddle": true, "energy_kJ_per_mol": 77.9, "changing_bonds_ang": ["O–H 1.43", "F–H 1.37", "O–H 1.06", "O–H 1.23", "O–H 1.20", "O–H 1.06"]}]}, "starts_in_the_search": 10061, "series": ["Si(OH)₂R–OSiH₃, in which what changes is the group R on the centre", "Si(C₃H₇)(OH)₂–OSiH₃ with each etchant"], "structures_ang": {"the separate cluster": ["C 0.090 0.060 -2.946", "C -0.041 0.331 -1.447", "C -0.519 -0.899 -0.654", "Si -0.682 -0.626 1.166", "O -1.780 0.548 1.556", "O -1.095 -2.072 1.836", "O 0.709 -0.097 1.840", "Si 1.762 1.129 2.139", "H 0.811 -0.753 -3.139", "H -0.878 -0.246 -3.378", "H 0.435 0.954 -3.489", "H 0.933 0.670 -1.053", "H -0.740 1.170 -1.286", "H 0.175 -1.744 -0.810", "H -1.499 -1.239 -1.038", "H -2.683 0.461 1.216", "H -1.249 -2.122 2.792", "H 2.982 0.935 1.318", "H 1.143 2.434 1.801", "H 2.125 1.107 3.575"], "the reactants' complex": ["C -0.719 -1.605 4.307", "C -0.452 -1.441 2.811", "C -0.955 -0.099 2.252", "Si -0.614 0.177 0.457", "O -1.288 -1.033 -0.415", "O -1.171 1.659 0.033", "O 1.026 0.134 0.165", "Si 2.405 0.858 0.721", "F -0.635 2.606 -2.349", "F -1.831 1.406 -3.899", "O 1.933 1.849 -2.933", "O -1.107 -1.049 -3.130", "O 1.598 -0.933 -2.458", "H -0.350 -2.574 4.681", "H -0.221 -0.808 4.886", "H -1.799 -1.547 4.525", "H -0.927 -2.271 2.260", "H 0.632 -1.537 2.622", "H -2.043 -0.002 2.418", "H -0.493 0.737 2.809", "H -1.247 -1.038 -1.404", "H -0.963 2.026 -0.866", "H 2.296 2.333 0.612", "H 2.628 0.489 2.140", "H 3.530 0.371 -0.107", "H -1.278 1.986 -3.178", "H 1.877 0.875 -2.829", "H 1.032 2.161 -2.702", "H -1.428 -0.191 -3.496", "H -1.576 -1.745 -3.615", "H 1.451 -0.742 -1.511", "H 0.688 -1.052 -2.808"], "saddle 1": ["C -0.621 3.701 0.713", "C 0.717 3.049 1.066", "C 1.162 1.972 0.062", "Si 0.151 0.402 -0.013", "O -1.144 0.360 -1.075", "O 0.949 -1.029 0.358", "O -0.794 0.423 1.383", "Si -0.715 -0.140 2.911", "F 1.232 0.046 -1.891", "F 1.445 -4.001 -1.886", "O -2.012 -2.278 -1.588", "O -0.305 -3.507 0.286", "O 0.408 -2.132 -2.946", "H -1.441 2.965 0.716", "H -0.883 4.496 1.430", "H -0.584 4.153 -0.292", "H 0.663 2.621 2.082", "H 1.493 3.834 1.114", "H 2.198 1.658 0.283", "H 1.200 2.407 -0.950", "H -0.836 0.439 -1.991", "H 1.608 -1.246 -0.320", "H -1.060 -1.584 2.978", "H 0.641 0.041 3.495", "H -1.689 0.615 3.739", "H 1.016 -3.166 -2.367", "H -1.551 -2.789 -0.884", "H -1.887 -1.343 -1.318", "H 0.095 -2.622 0.451", "H 0.294 -3.890 -0.385", "H 0.769 -1.269 -2.561", "H -0.519 -2.187 -2.602"], "intermediate 1": ["C -2.546 -0.525 3.029", "C -1.670 -0.736 1.793", "C -0.305 -0.029 1.889", "Si 0.788 -0.323 0.393", "O 0.313 1.271 -0.455", "O 0.173 -1.075 -0.990", "O 2.361 0.251 0.437", "Si 3.779 -0.386 0.973", "F -1.930 1.931 -0.855", "F 1.323 -1.895 0.972", "O 1.481 1.454 -2.953", "O -0.654 0.517 -4.529", "O -2.144 -0.407 -2.317", "H -3.517 -1.040 2.932", "H -2.050 -0.909 3.936", "H -2.749 0.547 3.191", "H -2.210 -0.378 0.899", "H -1.516 -1.818 1.635", "H -0.465 1.052 2.040", "H 0.229 -0.395 2.784", "H -0.921 1.622 -0.659", "H 0.252 -2.038 -0.944", "H 3.706 -0.776 2.403", "H 4.808 0.673 0.828", "H 4.199 -1.560 0.169", "H 0.729 2.025 -0.011", "H 2.217 0.824 -2.956", "H 1.081 1.366 -2.054", "H -1.240 0.173 -3.818", "H 0.128 0.852 -4.037", "H -1.333 -0.717 -1.847", "H -2.318 0.450 -1.879"], "saddle 2": ["C 1.139 -1.177 3.435", "C 1.585 -0.669 2.063", "C 0.707 -1.196 0.914", "Si 1.208 -0.600 -0.776", "O 0.088 -0.654 -1.987", "O 2.439 0.507 -0.920", "O 0.169 1.321 -0.161", "Si 0.838 2.823 -0.309", "F 2.075 -1.933 -1.304", "F -1.977 1.118 0.934", "O -2.044 -2.361 -1.419", "O -3.436 0.054 -0.915", "O -1.785 1.151 -2.789", "H 1.172 -2.279 3.480", "H 0.103 -0.868 3.651", "H 1.783 -0.787 4.240", "H 1.571 0.434 2.059", "H 2.636 -0.957 1.889", "H 0.743 -2.299 0.901", "H -0.344 -0.922 1.095", "H -0.766 1.230 0.321", "H 3.255 0.161 -1.311", "H 1.241 3.093 -1.709", "H 2.007 3.008 0.585", "H -0.198 3.818 0.078", "H -1.683 2.098 -2.609", "H -2.338 -2.821 -2.220", "H -1.247 -1.853 -1.696", "H -2.913 0.439 -0.154", "H -3.060 -0.843 -1.047", "H -0.494 0.125 -2.174", "H -2.474 0.838 -2.145"], "the products' complex": ["C -1.930 -2.214 -1.537", "C -0.723 -2.985 -1.002", "C -0.500 -2.836 0.517", "Si 0.045 -1.169 1.100", "O -1.168 -0.089 1.051", "O 1.399 -0.630 0.351", "O 1.108 1.149 -1.596", "Si -0.023 1.168 -2.799", "F 0.528 -1.343 2.646", "F 1.357 3.071 -0.043", "O -0.730 2.521 1.357", "O 0.870 2.040 3.659", "O 2.763 1.547 1.637", "H -1.819 -1.128 -1.393", "H -2.855 -2.521 -1.020", "H -2.069 -2.394 -2.615", "H -0.850 -4.056 -1.235", "H 0.187 -2.666 -1.541", "H -1.416 -3.120 1.066", "H 0.281 -3.543 0.849", "H -1.003 0.891 1.156", "H 1.293 -0.029 -0.438", "H 0.293 2.213 -3.807", "H 0.004 -0.166 -3.440", "H -1.382 1.434 -2.260", "H 1.215 1.976 -0.998", "H -1.467 3.105 1.128", "H 0.046 2.803 0.787", "H 1.621 1.832 3.058", "H 0.161 2.274 3.028", "H 2.447 0.681 1.311", "H 2.316 2.183 1.024"]}, "run_times": ["search by a learned potential (OrbMol-v2) plus a model of solvation (32 atoms): 870 s on 32 vCPUs (AMD EPYC).", "convergence of saddles, with the descents to their ends, by B3LYP-D4 in C-PCM water, in PySCF, 6 runs (32 atoms): 380 to 1,819 s each on 16 vCPUs (AMD EPYC).", "relaxation of the lowest candidates by B3LYP-D4 in C-PCM water, in PySCF, 3 runs (32 atoms): 506 to 513 s each on 16 vCPUs (AMD EPYC).", "vibrations by B3LYP-D4 in C-PCM water, in PySCF, 5 runs (32 atoms): 582 to 935 s each on 32 vCPUs (AMD EPYC, Intel Xeon).", "def2-TZVPD single points in PySCF, in four functionals in SMD water, and in ωB97M-V also in C-PCM and a vacuum, 9 runs (32 atoms): 695 to 1,097 s each on 8 vCPUs (AMD EPYC, Intel Xeon).", "search by a learned potential (OrbMol-v2) plus a model of solvation, 3 runs (12 to 20 atoms): 47 to 333 s each on 16 vCPUs (AMD EPYC).", "relaxation of the lowest candidates by B3LYP-D4 in C-PCM water, in PySCF (20 atoms): 181 s on 8 vCPUs (AMD EPYC).", "vibrations by B3LYP-D4 in C-PCM water, in PySCF, 2 runs (16 to 20 atoms): 119 to 298 s each on 16 vCPUs (AMD EPYC, Intel Xeon).", "relaxation of the lowest candidates by B3LYP-D4 in C-PCM water, in PySCF, 4 runs (2 to 16 atoms): 12 to 178 s each on 4 vCPUs (AMD EPYC).", "vibrations by B3LYP-D4 in C-PCM water, in PySCF, 3 runs (2 to 12 atoms): 7 to 189 s each on 4 vCPUs (AMD EPYC).", "search by a learned potential (OrbMol-v2) plus a model of solvation, 2 runs (2 to 6 atoms): 11 to 18 s each on 4 vCPUs (AMD EPYC).", "def2-TZVPD single points in PySCF, in four functionals in SMD water, and in ωB97M-V also in C-PCM and a vacuum, 5 runs (2 to 20 atoms): 11 to 301 s each on 4 vCPUs (AMD EPYC, Intel Xeon)."]}